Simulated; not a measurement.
{"formula": "Y3SnTe2", "space_group": "Immm", "property": "Mössbauer parameters", "of": {"nucleus": "119Sn"}, "method": {"name": "r²SCAN+rVV10", "program": "dft", "known_error": "In our tests its isomer shifts missed 27 measured ones by 0.12 mm/s on average, and its splittings were typically a quarter off, and too large for tin(II)."}, "notes": ["The parameters are for atoms at rest. Velocities are for the γ ray of 23.87 keV. The splitting has the sign of eQVzz, for the excited level's tabulated quadrupole moment Q of −132 mb (Stone, IAEA, INDC(NDS)-0833, 2021).", "The isomer shift is against CaSnO₃ or SnO₂, from the density at the nucleus by a straight line that is fitted to the measured shifts of 27 sites. How well it ranks similar crystals hasn't been tested.", "Spin–orbit coupling is left out, which can move the gradients at and beside Sn and Te. In our tests it moved some heavy elements' by next to nothing, and Bi's in Bi₂Se₃ by over half."], "values": {"sites": {"Sn": {"isomer_shift_mm_per_s": 1.83, "quadrupole_splitting_mm_per_s": -0.33, "Vzz_1e21_V_per_m2": 3.74, "asymmetry": 0.59, "Vzz_axis": "along b (towards a neighbouring Y)"}}}, "structure": {"cell": {"a": 4.378, "b": 6.153, "c": 13.121}, "sites": [["Y", "2a", 0, 0, 0], ["Y", "4i", 0, 0, 0.342], ["Sn", "2d", 0.5, 0, 0.5], ["Te", "4j", 0.5, 0, 0.1693]], "relaxed_in": "r²SCAN+rVV10", "starting_structure": "a calculated one from the Alexandria database"}, "ground_state": {"method": "r²SCAN+rVV10", "program": "dft", "energy_above_hull_meV_per_atom": 0, "magnetic_order": "none"}, "notes_on_the_results": {"notes": ["By Löwdin's projections, Sn's valence shell holds 1.37 s and 3.44 p electrons, of which the p orbital along the axis of Vzz holds 1.13 electrons, and the two across it 1.15 each on average. These counts move charge from anions to cations, so they compare only between sites with like neighbours, and to about 0.03 electron. In our tests an imbalance of under 0.2 electron followed the gradient poorly. In a few test crystals an s electron was worth about +3.6 mm/s of shift, and a p electron −0.4."]}, "run_times": {"this_property": ["r²SCAN+rVV10 single point with electric field gradients, 2 runs (6 atoms): 10 s (1,125 k-points) and 20 s (2,560 k-points) on 16 vCPUs.", "r²SCAN+rVV10 single point (6 atoms, 480 k-points): 22 s on 4 vCPUs (AMD EPYC).", "Together these used 9.5 vCPU-minutes."]}}